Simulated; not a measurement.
{"formula": "C10H8O8Zn", "space_group": "C2/c", "property": "electric field gradients and quadrupole couplings", "method": {"name": "r²SCAN+rVV10", "program": "dft", "known_error": "In our tests on 74 crystals, 83 quadrupole couplings of various elements lay typically 10% from the measured ones, and within 25% four times in five, though small ones can be far off."}, "notes": ["The gradients are for atoms at rest. Vzz is the tensor's principal value of largest size. A coupling is the size of eQVzz/h, for the isotope's tabulated quadrupole moment Q (Stone, IAEA, INDC(NDS)-0833, 2021). A site's number counts its element's sites in the structure's order.", "Our tests had no ²H. Where water or a CH₃, NH₃ or NH₄ group turns, a measured coupling is an average, and can be far smaller.", "The remaining notes are on the crystal's structure and ground state.", "The gap in r²SCAN+rVV10 is typically 20 to 30% too narrow, by our tests."], "caution": "Some of these results are doubtful; see the notes after them.", "values": {"sites": {"Zn": {"Vzz_1e21_V_per_m2": -3.41, "asymmetry": 0.19, "Vzz_axis": "at 31° to its shortest bond (to O)", "isotope": "67Zn", "quadrupole_coupling_size_MHz": 10.1, "highest_NQR_line_MHz": 3.0}, "H1": {"Vzz_1e21_V_per_m2": 2.84, "asymmetry": 0.17, "isotope": "2H", "quadrupole_coupling_size_MHz": 0.196, "highest_NQR_line_MHz": 0.155}, "H2": {"Vzz_1e21_V_per_m2": 3.3, "asymmetry": 0.13, "isotope": "2H", "quadrupole_coupling_size_MHz": 0.228, "highest_NQR_line_MHz": 0.179}, "H3": {"Vzz_1e21_V_per_m2": 2.89, "asymmetry": 0.06, "isotope": "2H", "quadrupole_coupling_size_MHz": 0.2, "highest_NQR_line_MHz": 0.153}, "H4": {"Vzz_1e21_V_per_m2": 2.96, "asymmetry": 0.03, "isotope": "2H", "quadrupole_coupling_size_MHz": 0.205, "highest_NQR_line_MHz": 0.155}, "C1": {"Vzz_1e21_V_per_m2": 3.41, "asymmetry": 0.38}, "C2": {"Vzz_1e21_V_per_m2": 3.49, "asymmetry": 0.57}, "C3": {"Vzz_1e21_V_per_m2": 1.98, "asymmetry": 0.4}, "C4": {"Vzz_1e21_V_per_m2": 2.89, "asymmetry": 0.26}, "C5": {"Vzz_1e21_V_per_m2": -3.01, "asymmetry": 0.86}, "O1": {"Vzz_1e21_V_per_m2": -12.4, "asymmetry": 0.67, "isotope": "17O", "quadrupole_coupling_size_MHz": 7.71, "highest_NQR_line_MHz": 2.15}, "O2": {"Vzz_1e21_V_per_m2": -13.5, "asymmetry": 0.56, "isotope": "17O", "quadrupole_coupling_size_MHz": 8.34, "highest_NQR_line_MHz": 2.37}, "O3": {"Vzz_1e21_V_per_m2": 10.8, "asymmetry": 0.85, "isotope": "17O", "quadrupole_coupling_size_MHz": 6.66, "highest_NQR_line_MHz": 1.8}, "O4": {"Vzz_1e21_V_per_m2": 13.9, "asymmetry": 0.19, "isotope": "17O", "quadrupole_coupling_size_MHz": 8.63, "highest_NQR_line_MHz": 2.57}}}, "structure": {"cell": {"a": 15.095, "b": 5.841, "c": 11.788, "beta": 100.93}, "sites": [["Zn", "4e", 0, 0.1604, 0.25], ["H", "8f", 0.0134, 0.5138, 0.1192], ["H", "8f", 0.0382, 0.2925, 0.0562], ["H", "8f", 0.1314, 0.1011, 0.6041], ["H", "8f", 0.2207, 0.2785, 0.2], ["C", "8f", 0.0985, 0.187, 0.8671], ["C", "8f", 0.1736, 0.3469, 0.8874], ["C", "8f", 0.1978, 0.0431, 0.5962], ["C", "8f", 0.2444, 0.152, 0.1464], ["C", "8f", 0.2453, 0.3504, 0.4654], ["O", "8f", 0.0274, 0.2272, 0.9063], ["O", "8f", 0.04, 0.3581, 0.1335], ["O", "8f", 0.109, 0.0099, 0.8083], ["O", "8f", 0.1666, 0.4668, 0.4558]], "relaxed_in": "r²SCAN+rVV10", "starting_structure": "a measured one from the Crystallography Open Database"}, "ground_state": {"method": "r²SCAN+rVV10", "program": "dft", "energy_above_hull_meV_per_atom": 200, "magnetic_order": "none"}, "notes_on_the_results": {"notes": ["Where the asymmetry is near 1, Vzz's sign and axis say little."]}, "run_times": {"this_property": ["r²SCAN+rVV10 single point with electric field gradients (54 atoms, 108 k-points): 35 s on 16 vCPUs (AMD EPYC)."]}}